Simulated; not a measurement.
{"formula": "C10H16N8O3", "space_group": "I4_1", "property": "electric field gradients and quadrupole couplings", "method": {"name": "r²SCAN+rVV10", "program": "dft", "known_error": "In our tests on 74 crystals, 83 quadrupole couplings of various elements lay typically 10% from the measured ones, and within 25% four times in five, though small ones can be far off."}, "notes": ["The gradients are for atoms at rest. Vzz is the tensor's principal value of largest size. A coupling is the size of eQVzz/h, for the isotope's tabulated quadrupole moment Q (Stone, IAEA, INDC(NDS)-0833, 2021). A site's number counts its element's sites in the structure's order.", "Our tests had no ²H, and no ¹⁴N in a molecule. Where water or a CH₃, NH₃ or NH₄ group turns, a measured coupling is an average, and can be far smaller.", "The remaining notes are on the crystal's structure and ground state.", "In a crystal of molecules, the gap in r²SCAN+rVV10 was typically 35 to 45% narrower than by G₀W₀ in our tests."], "caution": "Some of these results are doubtful; see the notes after them.", "structure": {"cell": {"a": 9.565, "c": 13.747}, "sites": [["C", "8b", 0.002, 0.2151, -0.0064], ["C", "8b", 0.0286, 0.0696, 0.7437], ["C", "8b", 0.051, 0.2928, 0.7533], ["C", "8b", 0.0614, 0.804, 0.0945], ["C", "8b", 0.1837, 0.2401, 0.75], ["H", "8b", 0.0061, 0.9197, 0.3609], ["H", "8b", 0.0196, 0.4004, 0.7593], ["H", "8b", 0.0403, 0.6763, 0.481], ["H", "8b", 0.061, 0.1219, 0.9731], ["H", "8b", 0.0796, 0.7693, 0.9396], ["H", "8b", 0.0758, 0.7143, 0.2824], ["H", "8b", 0.1707, 0.7865, 0.4607], ["H", "8b", 0.212, 0.2856, 0.4998], ["O", "4a", 0, 0, 0.3171], ["O", "8b", 0.009, 0.7485, 0.1669], ["N", "8b", 0.0453, 0.8125, 0.749], ["N", "8b", 0.0801, 0.7467, 0.4323], ["N", "8b", 0.0981, 0.3311, -0.0068], ["N", "8b", 0.1131, 0.6734, 0.3463]], "relaxed_in": "r²SCAN+rVV10", "starting_structure": "a measured one from the Crystallography Open Database"}, "values": {"sites": {"C1": {"Vzz_1e21_V_per_m2": 3.27, "asymmetry": 0.47}, "C2": {"Vzz_1e21_V_per_m2": 1.34, "asymmetry": 0.94}, "C3": {"Vzz_1e21_V_per_m2": -1.65, "asymmetry": 0.27}, "C4": {"Vzz_1e21_V_per_m2": 3.59, "asymmetry": 0.34}, "C5": {"Vzz_1e21_V_per_m2": -2.54, "asymmetry": 0.39}, "H1": {"Vzz_1e21_V_per_m2": 3.63, "asymmetry": 0.14, "isotope": "2H", "quadrupole_coupling_size_MHz": 0.251, "highest_NQR_line_MHz": 0.197}, "H2": {"Vzz_1e21_V_per_m2": 3.09, "asymmetry": 0.08, "isotope": "2H", "quadrupole_coupling_size_MHz": 0.214, "highest_NQR_line_MHz": 0.165}, "H3": {"Vzz_1e21_V_per_m2": 3.12, "asymmetry": 0.18, "isotope": "2H", "quadrupole_coupling_size_MHz": 0.216, "highest_NQR_line_MHz": 0.171}, "H4": {"Vzz_1e21_V_per_m2": 2.6, "asymmetry": 0.08, "isotope": "2H", "quadrupole_coupling_size_MHz": 0.18, "highest_NQR_line_MHz": 0.138}, "H5": {"Vzz_1e21_V_per_m2": 2.72, "asymmetry": 0.1, "isotope": "2H", "quadrupole_coupling_size_MHz": 0.188, "highest_NQR_line_MHz": 0.146}, "H6": {"Vzz_1e21_V_per_m2": 2.74, "asymmetry": 0.26, "isotope": "2H", "quadrupole_coupling_size_MHz": 0.189, "highest_NQR_line_MHz": 0.154}, "H7": {"Vzz_1e21_V_per_m2": 3.17, "asymmetry": 0.18, "isotope": "2H", "quadrupole_coupling_size_MHz": 0.219, "highest_NQR_line_MHz": 0.174}, "H8": {"Vzz_1e21_V_per_m2": 2.93, "asymmetry": 0.11, "isotope": "2H", "quadrupole_coupling_size_MHz": 0.202, "highest_NQR_line_MHz": 0.157}, "O1": {"Vzz_1e21_V_per_m2": -13.9, "asymmetry": 0.83, "isotope": "17O", "quadrupole_coupling_size_MHz": 8.61, "highest_NQR_line_MHz": 2.34}, "O2": {"Vzz_1e21_V_per_m2": -13.7, "asymmetry": 0.45, "isotope": "17O", "quadrupole_coupling_size_MHz": 8.46, "highest_NQR_line_MHz": 2.45}, "N1": {"Vzz_1e21_V_per_m2": -7.45, "asymmetry": 0.19, "Vzz_axis": "at right angles to c", "isotope": "14N", "quadrupole_coupling_size_MHz": 3.68, "highest_NQR_line_MHz": 2.94}, "N2": {"Vzz_1e21_V_per_m2": -11.3, "asymmetry": 0.87, "Vzz_axis": "at 63° to the line to its nearest atom, an H", "isotope": "14N", "quadrupole_coupling_size_MHz": 5.57, "highest_NQR_line_MHz": 5.38}, "N3": {"Vzz_1e21_V_per_m2": -5.92, "asymmetry": 0.21, "Vzz_axis": "along c", "isotope": "14N", "quadrupole_coupling_size_MHz": 2.93, "highest_NQR_line_MHz": 2.35}, "N4": {"Vzz_1e21_V_per_m2": -9.08, "asymmetry": 0.81, "Vzz_axis": "at 89° to the line to its nearest atom, an H", "isotope": "14N", "quadrupole_coupling_size_MHz": 4.49, "highest_NQR_line_MHz": 4.28}}}, "ground_state": {"method": "r²SCAN+rVV10", "program": "dft", "energy_above_hull_meV_per_atom": 204, "magnetic_order": "none"}, "notes_on_the_results": {"notes": ["By Löwdin's projections, N1's p orbital along the axis of Vzz holds 1.57 electrons, and the two across it 1.19 each on average; N2's p orbital along the axis of Vzz holds 1.76 electrons, and the two across it 1.18 each on average; N4's p orbital along the axis of Vzz holds 1.62 electrons, and the two across it 1.18 each on average. These counts move charge from anions to cations, so they compare only between sites with like neighbours, and to about 0.03 electron. In our tests such counts followed large changes of a gradient, but not always those of about 10%.", "Where the asymmetry is near 1, Vzz's sign and axis say little.", "The remaining notes are on the crystal's structure and ground state.", "Its volume ends 7% smaller than in the measured structure from which it began. The calculation leaves out thermal and zero-point expansion."]}, "run_times": {"this_property": ["r²SCAN+rVV10 single point with electric field gradients (74 atoms, 4×4×4 k-mesh): 19 s on 16 vCPUs (Intel Xeon).", "r²SCAN+rVV10 single point (74 atoms, 4×4×4 k-mesh): 36 s on 16 vCPUs (Intel Xeon).", "Together these used 15 vCPU-minutes."]}}